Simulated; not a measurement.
{"formula": "Rb3CeU2O9", "space_group": "P3m1", "property": "band gap", "method": {"name": "HSE06, without phonons or spin–orbit coupling", "program": "dft", "known_error": "We have no test on such magnets, and in our tests on four magnetic dioxides of actinides HSE06 missed the measured gap by 0.3 eV on average."}, "notes": ["The least direct gap is taken within one spin.", "Spin–orbit coupling, which is left out, splits a partly filled f shell, and may change this gap markedly.", "The remaining notes are on the crystal's structure and ground state.", "The ground state's moments on uranium are the spins alone, without the orbital moments that spin–orbit coupling brings. The real moments on uranium, and their order, may be quite different, or they may vanish.", "r²SCAN+U can choose the wrong magnetic order, or give one to a crystal that really has none.", "With a U, an order of the f orbitals can distort a crystal far more than it really does."], "caution": "The crystal's structure or ground state is in some doubt; see the notes after the results.", "structure": {"cell": {"a": 6.154, "c": 7.539}, "sites": [["Rb", "1a", 0, 0, 0], ["Rb", "1b", "1/3", "2/3", 0.3356], ["Rb", "1c", "2/3", "1/3", 0.6641], ["Ce", "1a", 0, 0, 0.4968], ["U", "1b", "1/3", "2/3", 0.8348], ["U", "1c", "2/3", "1/3", 0.1665], ["O", "3d", 0.1746, 0.8254, 0.6772], ["O", "3d", 0.4964, 0.5036, 0.9965], ["O", "3d", 0.8291, 0.1709, 0.3278]], "relaxed_in": "r²SCAN+U (U = 1 eV on Ce and 1 eV on uranium)", "starting_structure": "a calculated one from the Alexandria database"}, "values": {"band_gap_eV": 2.86, "gap_type": "between opposite spins", "valence_top_at": "K", "conduction_bottom_at": "A", "least_direct_gap_eV": 2.89, "least_direct_gap_at": "A", "band_gap_with_spin_orbit_eV": null, "sizes_of_the_largest_moments_within_atomic_spheres_μB": {"U": 0.88}}, "ground_state": {"method": "r²SCAN+U", "program": "dft", "energy_above_hull_meV_per_atom": 33, "band_gap_eV": 1.32, "band_gap_with_spin_orbit_eV": 1.08, "magnetic_order": "ferromagnetic", "kind_of_order_is_decided_in_this_method": false}, "notes_on_the_results": {"notes": ["The valence top is in the majority spin, and the conduction bottom in the other.", "HSE06 with spin–orbit coupling isn't set up here for magnets. The change that the coupling makes in r²SCAN+U would leave a gap of 2.61 eV, but what it does to this partly filled shell there needn't hold in HSE06.", "The remaining notes are on the crystal's structure and ground state.", "The crystal's structure is within 0.1 Å of space group P-3m1.", "The crystal's relaxation began in space group P-3m1 with 15 atoms in the primitive cell, and didn't keep that symmetry.", "The magnetic order is undecided, since the lowest states are too close to rank with confidence."]}, "run_times": {"this_property": ["HSE06 single point with band energies, 2 runs (15 atoms, 36 k-points, bands at 1 k-point, spin-polarised): 88 s to 1.8 min each on 16 vCPUs (Intel Xeon).", "PBEsol+U single point, 2 runs (15 atoms, 18 k-points, spin-polarised): 17 to 20 s each on 4 vCPUs (Intel Xeon).", "PBEsol+U search for the lowest filling of the orbitals (15 atoms, 18 k-points, spin-polarised, light settings): 90 s on 4 vCPUs (Intel Xeon).", "Together these used 61 vCPU-minutes."]}}